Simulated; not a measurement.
{"formula": "Sm3AuO6", "space_group": "P-1", "property": "elastic stiffness", "method": {"name": "r²SCAN, from the stresses under strains of about 1% with the atoms relaxed, at 0 K", "program": "our DFT code", "known_error": "In our tests of r²SCAN on semiconductors and insulators without moments, the bulk modulus was typically 6% from the measured one (167 crystals), and the shear modulus 4%, mostly too high (57)."}, "notes": ["The constants are the independent ones, in Voigt's notation, with x along a and y in the plane of a and b.", "The first three moduli are a polycrystal's, as Hill's means of Reuss's and Voigt's bounds, and they give the sound speeds and the Debye temperature. The hydrostatic bulk modulus is a single crystal's, in the limit of zero pressure. The minimum conductivity is Cahill's estimate of what vibrations alone would carry in the same solid fully disordered, at high temperature, and isn't the crystal's.", "An elastically stable crystal can still have unstable vibrations.", "With 4f held in the core, any softening from those electrons' order or their response to a strain is left out. In our tests on 19 such crystals of trivalent lanthanides, eight of them elements, the bulk modulus was typically 4% from the measured one.", "The values leave out spin–orbit coupling.", "The remaining notes are on the crystal's structure and ground state.", "Sm is calculated as trivalent, with its 4f electrons held in the core, so their moment and levels are left out. Its PAW file is pslibrary's, regenerated with an added f projector that was set by agreement with VASP.", "Sm's empty 4f level may really lie below the conduction band, and narrow the gap.", "The gap in r²SCAN is usually too narrow, unless a real 4f level lies inside it.", "The ground state's values with spin–orbit coupling are our DFT code's without it, plus the changes that VASP finds in r²SCAN, since our DFT code can't add it with our PAW files that hold 4f electrons in the core."], "values": {"bulk_modulus_GPa": 142, "shear_modulus_GPa": 59.8, "young_modulus_GPa": 157, "poisson_ratio": 0.32, "elastically_stable": true, "elastic_constants_GPa": {"C11": 228, "C12": 108, "C13": 120, "C22": 312, "C23": 84.1, "C33": 172, "C44": 54.4, "C55": 76.9, "C66": 55.6, "C14": 6.3, "C15": -10.9, "C16": -6.3, "C24": -6.6, "C25": -11.2, "C26": 10.8, "C34": -7.4, "C35": -25.5, "C36": 1.7, "C45": 6.0, "C46": -6.4, "C56": -7.8}, "density_g_per_cm3": 8.55, "hydrostatic_bulk_modulus_GPa": 136, "bulk_modulus_bounds_GPa": [136, 148], "shear_modulus_bounds_GPa": [55.5, 64.0], "universal_anisotropy_index": 0.87, "bulk_over_shear_modulus": 2.38, "young_moduli_along_x_y_z_GPa": [131, 251, 99.9], "linear_compressibilities_along_x_y_z_per_TPa": [1.42, 1.62, 4.33], "longitudinal_sound_speed_km_per_s": 5.09, "transverse_sound_speed_km_per_s": 2.64, "mean_sound_speed_km_per_s": 2.96, "debye_temperature_K": 362, "minimum_lattice_thermal_conductivity_W_per_m_K": 0.97}, "structure": {"cell": {"a": 3.727, "b": 5.629, "c": 7.073, "alpha": 90.74, "beta": 103.02, "gamma": 91.11}, "sites": [["Sm", "1a", 0, 0, 0], ["Sm", "2i", 0.3896, 0.471, 0.7335], ["Au", "1b", 0, 0, 0.5], ["O", "2i", 0.1293, 0.7923, 0.2954], ["O", "2i", 0.1555, 0.3003, 0.3835], ["O", "2i", 0.4834, 0.7443, 0.9792]], "relaxed_in": "r²SCAN", "starting_structure": "a measured one from the Crystallography Open Database"}, "ground_state": {"method": "r²SCAN", "program": "our DFT code", "energy_above_hull_meV_per_atom": 0, "magnetic_order_without_4f_moments": "none"}, "run_times": {"this_property": ["Our DFT code, r²SCAN relaxation in a fixed cell for the elastic constants, 13 runs (10 atoms, 128 k-points): from 10 s (4 steps) to 31 s (5 steps) on 16 vCPUs, summing to 3.3 min."]}}